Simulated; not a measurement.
{"formula": "MnCm6Si2S14", "space_group": "P3", "property": "relaxed structure and formation energy", "method": {"name": "r²SCAN", "program": "dft", "known_error": "On compounds of Pa to Cm in our tests, with or without rVV10, it missed over 50 measured formation enthalpies by 0.07 to 0.08 eV per atom and 147 volumes by 2.2% on average."}, "notes": ["DFT took every step of the relaxation. No distortion of lower symmetry was looked for, except any that an order of spins or orbitals brings, so the crystal may be unstable against one.", "The values with spin–orbit coupling rest on a further run, with no atom moved and the spins started along c. All the others leave it out. With Pa to Cm we haven't tested the coupling's effect on the formation energy against measurement, and it can differ much between functionals and between programs.", "The hull is built from a list of measured and predicted phases of these elements, in the same method. Most of those were relaxed by a learned potential and then loosely by DFT, which in a few left the potential's cell as it was.", "In our tests the cohesive energies of 22 transition metals missed by 0.4 eV per atom on average, and a compound carries its elements' errors in proportion.", "In our tests the cohesive energies of Th to Cm missed by up to 1 eV per atom.", "The density takes Cm's mass number as 247.", "A label such as Cm1 counts that element's sites, in the structure's order.", "Our list of phases has no other structure of this formula, so none was compared.", "Nearly all the compounds of Cm from which the hull is built are copies of like elements' compounds, so a missing competing phase is likelier than usual.", "Curium has no stable isotope, so this crystal is radioactive.", "Its gap is called direct or indirect in the zone of the magnetic cell, which is twice as large as the crystal's primitive cell and folds its bands.", "r²SCAN can choose the wrong magnetic order, or give one to a crystal that really has none."], "caution": "Some of these results are doubtful; see the notes after them.", "values": {"formation_energy_eV_per_atom": -1.818, "energy_above_hull_meV_per_atom": 0, "cohesive_energy_eV_per_atom": 5.15, "band_gap_eV": 1.74, "gap_is_direct": false, "least_direct_gap_eV": 1.8, "density_g_per_cm3": 6.79, "volume_Å3_per_atom": 21.71, "magnetic_order": "antiferromagnetic", "kind_of_order_is_decided_in_this_method": true, "net_moment_μB_per_formula_unit": 0.0, "formation_energy_with_spin_orbit_eV_per_atom": -1.799, "band_gap_with_spin_orbit_eV": 1.73, "dimensions_of_bonding": 3, "is_polar": true, "nearest_neighbours_Å": {"Si–S": 2.09, "Mn–S": 2.56, "Cm–S": 2.79}, "neighbours": {"Mn": "6 S (3 at 2.56 and 3 at 2.59 Å) [MnS₆ octahedron, angles 85 to 95°]", "Cm1 and Cm2": "8 S at 2.79 to 3.16 Å", "Si1 and Si2": "4 S at 2.09 to 2.14 Å [SiS₄ tetrahedron, angles 106 to 113°]", "S1, S2, S4 and S6": "1 Si at 2.09 to 2.14 Å and 3 Cm at 2.85 to 3.02 Å", "S3 and S5": "1 Mn at 2.56 to 2.59 Å and 4 Cm at 2.79 to 3.16 Å"}, "shortest_distances_of_other_pairs_Å": {"Mn–Cm": 3.43, "Cm–Si": 3.62}, "lowest_mixture_of_other_formulas": [{"formula": "Cm4Si3S12", "space_group": "P2_1/c", "share_of_atoms": 0.551, "formation_energy_eV_per_atom": -1.582, "structure_is_by_analogy": true}, {"formula": "Cm2S3", "space_group": "Pnma", "share_of_atoms": 0.362, "formation_energy_eV_per_atom": -2.266, "structure_is_by_analogy": true}, {"formula": "MnS", "space_group": "F-43m", "share_of_atoms": 0.087, "formation_energy_eV_per_atom": -1.12, "structure_is_from": "the Materials Project"}], "energy_above_that_mixture_meV_per_atom": -28}, "structure": {"cell": {"a": 10.06, "c": 5.696}, "sites": [["Mn", "1a", 0, 0, 0.0067], ["Cm", "3d", 0.1254, 0.3571, 0.2434], ["Cm", "3d", 0.3568, 0.2312, 0.7374], ["Si", "1b", "1/3", "2/3", 0.6573], ["Si", "1c", "2/3", "1/3", 0.1492], ["S", "1b", "1/3", "2/3", 0.0246], ["S", "1c", "2/3", "1/3", 0.5171], ["S", "3d", 0.0882, 0.2472, 0.7707], ["S", "3d", 0.1105, 0.5877, 0.5119], ["S", "3d", 0.247, 0.1612, 0.2513], ["S", "3d", 0.5228, 0.1102, 0.0055]], "relaxed_in": "r²SCAN", "before_relaxation": {"source": "a guess, made by putting other elements into another crystal's structure, with its cell estimated from like compounds, by learned potentials and a fit to DFT's volumes", "space_group": "P3", "cell": {"a": 10.094, "c": 5.64}, "sites": [["Mn", "1a", 0, 0, 0], ["Cm", "3d", 0.1222, 0.3563, 0.2444], ["Cm", "3d", 0.3564, 0.234, 0.739], ["Si", "1b", "1/3", "2/3", 0.6569], ["Si", "1c", "2/3", "1/3", 0.1496], ["S", "1b", "1/3", "2/3", 0.0278], ["S", "1c", "2/3", "1/3", 0.5212], ["S", "3d", 0.086, 0.2486, 0.7653], ["S", "3d", 0.1118, 0.5907, 0.5091], ["S", "3d", 0.2486, 0.1649, 0.2456], ["S", "3d", 0.5212, 0.1115, 0.0036]]}}, "notes_on_the_results": {"notes": ["Through its 6 S, Mn shares faces with 6 Cm, and corners with 6 Cm. Through its 8 S, each Cm shares faces with 1 Mn and 2 Cm, edges with 4 Cm and 1 Si, and corners with 1 Mn, 6 Cm and 2 Si. Through its 4 S, each Si shares edges with 3 Cm, and corners with 6 Cm.", "The formation energy is relative to antiferromagnetic δ-Mn (lower in r²SCAN than its usual form), antiferromagnetic distorted double hcp Cm, diamond Si and orthorhombic S₈.", "The MnS in the mixture lies 45 meV per atom below its usual form, which is in space group Fm-3m (COD 9008675).", "The relaxed crystal is itself among the listed phases, one built by analogy with a form of Nd₆MnSi₂S₁₄.", "Without a U, the gap in r²SCAN of a compound with moments on an open d shell can be several times too narrow."]}, "run_times": {"relaxation_and_ground_state": ["r²SCAN single point, 5 runs (23 atoms, 24 k-points, spin-polarised): from 67 s to 89 s (both of those: light settings) on 4 vCPUs (Intel Xeon), summing to 6.8 min.", "r²SCAN single point, 28 runs (spin-polarised): from 16 s (23 atoms, 24 k-points, light settings) to 2.4 min (23 atoms, 112 k-points) on 16 vCPUs, summing to 19 min.", "r²SCAN relaxation, 2 runs (spin-polarised): 2.2 min (23 atoms, 24 k-points, 8 steps) and 8.5 min (46 atoms, 4×4×4 k-mesh, 7 steps) on 16 vCPUs (Intel Xeon).", "r²SCAN single point with band energies, 4 runs (46 atoms, spin-polarised): from 57 s (9 k-points, bands at 8 k-points) to 8.2 min (4×4×4 k-mesh, bands at 42 k-points) on 16 vCPUs, summing to 23 min.", "r²SCAN+SOC single point with band energies (46 atoms, 9 k-points, bands at 8 k-points): 9.2 min on 16 vCPUs (AMD EPYC).", "Together these used 17 vCPU-hours."]}}